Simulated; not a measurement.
{"formula": "PtIn2", "space_group": "Fm-3m", "property": "core-level binding energy in X-ray photoemission", "of": {"line": "In 3d5/2"}, "method": {"name": "HSE06 without the valence electrons' spin–orbit coupling, with a core electron lifted to the Fermi level on one atom in a supercell of 24 atoms, and the valence electrons relaxed (ΔSCF)", "program": "dft", "known_error": "In our tests without moments, this calculation in HSE06 put 15 measured lines of elements past Ti too low by 0.4 to 2.8 eV, so only differences between one element's crystals should be set against measurements."}, "notes": ["The energies are the calculation's own, with no measured line to set their scale. In the supercell, the DFT code's search for a lower state of the electrons was off. Satellites, vibrations and surfaces are left out."], "structure": {"cell": {"a": 6.404}, "sites": [["Pt", "4a", 0, 0, 0], ["In", "8c", 0.25, 0.25, 0.25]], "relaxed_in": "r²SCAN", "starting_structure": "a measured one from the Crystallography Open Database"}, "values": {"binding_energy_from_the_fermi_level_eV": 441.25, "counted_from": "the Fermi level"}, "ground_state": {"method": "r²SCAN", "program": "dft", "energy_above_hull_meV_per_atom": 0, "magnetic_order": "none"}, "notes_on_the_results": {"notes": ["The same calculation in plain r²SCAN gives 443.63 eV. Part of that difference is the core's own, and alike in all of the element's crystals."]}, "run_times": {"this_property": ["HSE06 single point (3 atoms, 8×8×8 k-mesh): 19 s on 16 vCPUs (AMD EPYC).", "HSE06 ΔSCF core-level binding energy from a ground state and a spin-polarised core-hole run (24 atoms, 4×4×4 k-mesh): 9.8 min on 16 vCPUs (AMD EPYC).", "r²SCAN single point (3 atoms, 8×8×8 k-mesh): 5 s on 4 vCPUs (AMD EPYC).", "r²SCAN ΔSCF core-level binding energy from a ground state and a spin-polarised core-hole run (24 atoms, 4×4×4 k-mesh): 31 s on 16 vCPUs (AMD EPYC).", "Together these used 2.8 vCPU-hours."]}}